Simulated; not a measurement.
{"title": "Hydrogen abstraction by a radical, on α-cristobalite SiO₂(101) with 4.9 single silanols per nm²: first Si(OEt)₄ binds at O–H and loses OEt as EtOH; and in this step the radical OH takes a hydrogen from the grafted group's OEt", "sort": "hydrogen abstraction by a radical", "process": "Steps of this sort occur in a plasma's half-cycle of atomic layer deposition. These molecules and this surface are one of many combinations that were calculated for comparison, and need not be a working process.", "equation": "O–Si(OEt)₃* + OH → O–Si(OEt)₂(OCHMe)* + H₂O", "notation": "A star marks what is bound to the surface. The atoms before a grafted atom count the surface's hydrogens that its ligands have taken, and it may be bonded to more. OEt is ethoxo.", "surface": "α-cristobalite SiO₂(101) with 4.9 single silanols per nm², carrying the product of O–H* + Si(OEt)₄ → O–Si(OEt)₃* + EtOH. Its Si atom is bonded to one O of the face's own", "molecules": ["Si(OEt)₄, tetraethoxysilane (TEOS)", "OH, hydroxyl radical"], "series": [{"series": "on α-cristobalite SiO₂(101) with 4.9 single silanols per nm²: first Si(OEt)₄ binds at O–H and loses OEt as EtOH; and in this step the radical R takes a hydrogen from the grafted group's OEt", "what_changes": "the radical R", "here": "OH"}], "method": {"slab": "The slab was cut from the bulk crystal, with two sheets of tetrahedra. Its lowest layers are held at the bulk's places, and their cut bonds are capped with H. Its top was annealed with the learned potential PET-MAD-S 1.6, and r²SCAN+rVV10 then chose among several forms. The cell has r²SCAN+rVV10's own lattice constants. For this record DFT relaxed all but the 40 held atoms of the slab's 136 (Si₃₃C₆H₃₀O₆₇), in a periodic cell of 12.86 by 12.86 Å at 99° (1.63 nm²) that is 27.5 Å high. Any DFT that went into making the slab beforehand, as for its lattice constants, was done in our DFT code, another plane-wave PAW code.", "dft": "Plane-wave PAW DFT in VASP 6.6.1, with a cutoff of 500 eV, the Γ point alone, Gaussian smearing of 0.01 eV and a dipole correction. Each gas is one molecule in a box, at the same cutoff. The PAW datasets are VASP's C_GW_new, H_GW, O_GW_new and Si, whose projectors are applied in real space on slabs. Structures were converged on r²SCAN+rVV10's own forces, to 0.03 eV/Å unless a doubt says otherwise, by our optimiser, in which a learned potential only chooses the next point. Each energy is then a single point from a fresh start, with its total moment held at a whole number. Where a closed shell on a slab had orbitals that polarise easily, or a narrow gap, a start with opposed moments was tried too, and a triplet if that won, if the gap was narrow or, in r²SCAN+rVV10, if one atom had filled and empty levels close together. A molecule with a small gap was tried at other total moments. Other methods began from r²SCAN+rVV10's moments, and on a slab kept an open shell's total. The lowest state is given, and that search can miss a lower one. The values in HSE06-D3(BJ), rev-vdW-DF2 and RPBE are such single points on r²SCAN+rVV10's structures, and not those methods' own minima or saddles. RPBE has no dispersion term, so can put a state that dispersion binds, as it does a large adsorbed molecule, far too high. Short launches in RPBE start each run, seed its spins, and print the charges of r²SCAN+rVV10's orbitals, which they then hold still. Their energies and forces, of which VASP can warn, aren't used.", "search": "The radical was set down by rule at the 2 most open sites, and the path was sought in DFT from there, with no wider search. Another path, or another reaction altogether, may exist.", "clusters": "A value “on a cluster” is the slab's in HSE06-D3(BJ), plus the named method's less HSE06-D3(BJ)'s on C2H7O2, which is cut from each structure around the reacting atoms, with H on its 1 cut bonds. A gas is its own cluster. Those runs are PySCF's, all-electron and scalar-relativistic (X2C), with density fitting and no counterpoise correction. The functionals are in x2c-TZVPPall with added diffuse functions, and the VV10 and rVV10 terms are evaluated on densities that were converged without them. CCSD(T) is on restricted Hartree–Fock orbitals in x2c-TZVPPall, with a frozen core, and without the empty natural orbitals that MP2 and HSE06 hardly fill. MP2 adds those orbitals and the step to x2c-QZVPPall with diffuse functions, without extrapolating. Whatever the cluster leaves out, such as most of a molecule's binding by dispersion, stays the hybrid's. As a test of the cut, the change from r²SCAN+rVV10 to HSE06-D3(BJ) in the reaction energy differs by 0.00 eV between cluster and slab, or 1% of that value. In six other cases, ωB97M-V's values on a cluster lay a mean 0.07 eV (6%) from its values on the whole slab in our DFT code, mostly binding more, and 0.19 eV (25%) for one adsorption.", "zero_point_terms": "They are harmonic, from the vibrations of 10 atoms at and around the reacting bonds, with all the others held. Each is for r²SCAN+rVV10's own states, and needn't suit a method whose value is between others. DFT's are from central differences of 0.03 Å, which soften the turning of an X–H, so that a free H₂'s or HF's reads up to about 200i cm⁻¹. "}, "known_errors": ["This sort of step hasn't been checked against measurements. Where 17 of our saddles' energies from the gas were set against experiments, mostly for small molecules on silicon and metals, r²SCAN+rVV10 was off by 0.38 eV on average (70% of their mean size), and too low in 16. On the same structures the error was 0.30 eV (55%) in rev-vdW-DF2, 0.28 eV (51%) in RPBE. These checks, and any counts of repeated searches, are from calculations in our DFT code, another code. On our DFT code's structures for 81 cases, VASP's barriers and energies differed from that code's by a mean 0.016 eV in r²SCAN+rVV10 (1.4% of their mean size), by 0.009 eV or less in HSE06-D3(BJ) and RPBE (under 1%), and by 0.031 eV in rev-vdW-DF2 (3%). In the 38 quickest of 64 cases that were repeated whole, r²SCAN+rVV10's values differed by a median 0.013 eV (1%). But three of those searches ended with another path or site, and had values up to fourfold, or 1.5 eV, apart.", "In our DFT code, a finer k-mesh moved barriers and reaction energies by under 0.01 eV on average (under 1%), and by 0.17 eV at most.", "Energies are electronic ones, extrapolated to no smearing, with no zero-point, thermal or entropy terms and no spin–orbit coupling. They hold for this slab and coverage, and the slab's size wasn't varied for this case."], "reacting_bonds": {"site_and_mechanism": "from a CH₂ bonded to one C and one O", "bonds_to_form": ["O137–H120"], "bonds_to_break": ["C114–H120"]}, "outcome": "No barrier was found along this path. DFT followed it downhill to the reacted state. It starts 0.06 eV below the reactants apart, with the gas's nearest atom 2.1 Å from one of the surface's. The path's largest rise is from the path's end to the products apart.", "values": [{"quantity": "barrier from the path's start to its end", "definition": "No saddle was found, in r²SCAN+rVV10. The other methods didn't test that.", "eV": {"r²SCAN+rVV10": 0.0}}, {"quantity": "largest rise", "definition": "Each method's own largest rise from one state to a later one, between the reactants and the products, among the states that it calculated. In r²SCAN+rVV10 it's from the path's end to the products apart.", "eV": {"r²SCAN+rVV10": 0.71, "CCSD(T) on a cluster": 0.62, "HSE06-D3(BJ)": 0.67, "rev-vdW-DF2": 0.68, "RPBE": 0.32, "ωB97M-V on a cluster": 0.64}, "agreement": "The slab's 3 methods with dispersion span 0.04 eV, or 6% of r²SCAN+rVV10's value.", "zero_point_term_to_add_eV": {"r²SCAN+rVV10": -0.13}}, {"quantity": "reaction energy", "definition": "The energy of the products apart less that of the reactants apart. It's negative where the step releases energy. The surface after was relaxed from this path's end, and may not be in its lowest form.", "eV": {"r²SCAN+rVV10": -0.95, "CCSD(T) on a cluster": -0.83, "HSE06-D3(BJ)": -0.9, "rev-vdW-DF2": -1.04, "RPBE": -1.18, "ωB97M-V on a cluster": -0.85}, "agreement": "The slab's 3 methods with dispersion agree on the sign, and span 0.14 eV, or 15% of r²SCAN+rVV10's value. RPBE, without dispersion, has the same sign as r²SCAN+rVV10.", "zero_point_term_to_add_eV": {"r²SCAN+rVV10": -0.05}}, {"quantity": "reaction energy before anything leaves", "definition": "The energy of the path's end less that of the reactants apart.", "eV": {"r²SCAN+rVV10": -1.66, "CCSD(T) on a cluster": -1.45, "HSE06-D3(BJ)": -1.57, "rev-vdW-DF2": -1.72, "RPBE": -1.51, "ωB97M-V on a cluster": -1.49}, "agreement": "The slab's 3 methods with dispersion agree on the sign, and span 0.15 eV, or 9% of r²SCAN+rVV10's value. RPBE, without dispersion, has the same sign as r²SCAN+rVV10.", "zero_point_term_to_add_eV": {"r²SCAN+rVV10": 0.08}}, {"quantity": "desorption energy of what leaves", "definition": "The energy of the products apart less that of the path's end. It includes the surface's relaxation afterwards, and no barrier to it was searched for.", "eV": {"r²SCAN+rVV10": 0.71, "CCSD(T) on a cluster": 0.62, "HSE06-D3(BJ)": 0.67, "rev-vdW-DF2": 0.68, "RPBE": 0.32, "ωB97M-V on a cluster": 0.64}, "agreement": "The slab's 3 methods with dispersion agree on the sign, and span 0.04 eV, or 6% of r²SCAN+rVV10's value. RPBE, without dispersion, has the same sign as r²SCAN+rVV10.", "zero_point_term_to_add_eV": {"r²SCAN+rVV10": -0.13}}], "notes": ["A separate search over sites and conformers found no product of this equation alone that lies more than 0.05 eV below this path's.", "HSE06-D3(BJ)'s exact exchange is on VASP's coarser grid (PRECFOCK = Fast). "], "states": {"about": "All of these are r²SCAN+rVV10's, unless a key names another method. An atom's number is its place in the cell, and a bonded neighbour is any atom within about 1.3 times the sum of the covalent radii, which at a saddle can be a mere contact. Energies count from the surface before the step, with any arriving gas far away. Stiff vibrations are the harmonic ones above 1300 cm⁻¹, of the atoms around the reacting bonds alone. An atom's moment is that within its Voronoi cell. A slab's gap and edges are those of the whole thin slab at its k-points, surface states and underside included, so they aren't the material's own. Where a molecule has no bound empty level, its LUMO is a state of its box. The dipole is the whole cell's, and is positive where its positive end is on top. Bader's charges are from VASP's smooth valence density, in basins that critic2 found, and in tests lay up to 0.23 e from those of our DFT code (about 6% of Si's, and 10% of H's). ", "in_order": [{"state": "the surface before the step", "is": "a minimum", "lengths_Å": {"C114–H120": 1.09}, "bonded_neighbours_Å": {"C114": "H120 1.09, H119 1.10, O115 1.44, C113 1.51", "H120": "C114 1.09"}, "bader_charges_e": {"C114": 0.55, "H120": 0.03}, "gap_eV": {"r²SCAN+rVV10": 6.05, "HSE06-D3(BJ)": 7.06}, "band_edges_from_the_vacuum_eV": {"r²SCAN+rVV10": {"highest_filled": -7.14, "lowest_empty": -1.09}, "HSE06-D3(BJ)": {"highest_filled": -8.0, "lowest_empty": -0.94}}, "dipole_e_Å": 0.33}, {"state": "the arriving gas", "is": "a molecule of HO", "stiff_vibrations_per_cm": [3693], "bonded_neighbours_Å": {"O137": "H138 0.97"}, "bader_charges_e": {"O137": -0.61}, "moments_muB": {"molecule": 1.0, "O137": 0.95}, "homo_lumo_gap_eV": {"r²SCAN+rVV10": 2.33, "HSE06-D3(BJ)": 4.09}}, {"state": "the path's start", "is": "no minimum, but the point from which DFT's free relaxation began, as a rule placed it", "energy_eV": -0.06, "lengths_Å": {"O137–H120": 2.09, "C114–H120": 1.1}}, {"state": "the path's end", "is": "a minimum", "energy_eV": -1.66, "lengths_Å": {"O137–H120": 0.98, "C114–H120": 2.11}, "bonded_neighbours_Å": {"C114": "H119 1.09, O115 1.38, C113 1.48", "H120": "O137 0.98", "O137": "H120 0.98, H138 0.98"}, "bader_charges_e": {"C114": 0.44, "H120": 0.63, "O137": -1.33}, "moments_muB": {"cell": 1.0, "C114": 0.61, "O115": 0.12}, "gap_eV": {"r²SCAN+rVV10": 2.69, "HSE06-D3(BJ)": 3.5}, "dipole_e_Å": 0.44}, {"state": "the surface after the step", "is": "a minimum", "stiff_vibrations_per_cm": [1363, 1407, 1446, 1470, 2957, 3035, 3109, 3140], "bonded_neighbours_Å": {"C114": "H119 1.09, O115 1.38, C113 1.47"}, "bader_charges_e": {"C114": 0.42}, "moments_muB": {"cell": 1.0, "C114": 0.71}, "gap_eV": {"r²SCAN+rVV10": 2.91, "HSE06-D3(BJ)": 3.67}, "band_edges_from_the_vacuum_eV": {"r²SCAN+rVV10": {"highest_filled": -4.24, "lowest_empty": -1.34}, "HSE06-D3(BJ)": {"highest_filled": -4.85, "lowest_empty": -1.17}}, "dipole_e_Å": 0.35}, {"state": "the leaving gas", "is": "a molecule of H₂O", "lengths_Å": {"O137–H120": 0.96}, "stiff_vibrations_per_cm": [1634, 3783, 3886], "bonded_neighbours_Å": {"H120": "O137 0.96", "O137": "H138 0.96, H120 0.96"}, "bader_charges_e": {"H120": 0.62, "O137": -1.24}, "homo_lumo_gap_eV": {"r²SCAN+rVV10": 7.19, "HSE06-D3(BJ)": 7.96}}]}, "structures": {"about": "Positions in Å of the reacting groups and the atoms that hold them, with the vacuum along +z. The slab is periodic in its plane, so two bonded atoms may be printed a cell apart. The minima and saddles are r²SCAN+rVV10's.", "the path's start": "C113 -1.29 9.52 15.92; C114 -0.89 10.95 16.15; O115 0.52 11.06 16.39; H119 -1.18 11.59 15.31; H120 -1.39 11.34 17.06; O137 -2.53 10.96 18.77; H138 -2.58 11.79 19.28", "the path's end": "C113 -1.67 10.65 17.17; C114 -0.75 11.11 16.11; O115 0.59 10.92 16.35; H119 -1.05 11.10 15.06; H120 -0.96 13.22 16.01; O137 -1.07 14.16 15.81; H138 -0.24 14.43 15.36"}, "run_times": ["search for the lowest product with the learned potential PET-MAD and D3(BJ), 2 runs (138 to 145 atoms): 770 to 788 s each on 16 vCPUs (AMD EPYC).", "first guesses at the step's saddles with the learned potential PET-MAD and D3(BJ) (145 atoms): 790 s on 16 vCPUs (AMD EPYC).", "relaxations with a learned potential, and not DFT (136 atoms): 92 s on one shared H100.", "checks of the proposed structures with the learned potential PET-MAD and D3(BJ) (145 atoms): 71 s on 8 vCPUs (Intel Xeon).", "single points of a molecule or a capped cluster in HSE06-D3(BJ), ωB97M-V, r²SCAN+rVV10, in a triple-zeta basis, in PySCF, 5 runs (2 to 11 atoms): 9 to 87 s each on 8 vCPUs (AMD EPYC, Intel Xeon).", "CCSD(T) of a molecule or a capped cluster in a triple-zeta basis, with MP2 in a quadruple-zeta one, in PySCF, 5 runs (2 to 11 atoms): 6 to 107 s each on 8 vCPUs (AMD EPYC, Intel Xeon)."]}